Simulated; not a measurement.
{"formula": "Li10B14O25Br2", "space_group": "F23", "property": "relaxed structure and formation energy", "method": {"name": "r²SCAN", "program": "dft", "known_error": "On oxides and halides in our tests, it missed measured formation enthalpies by 0.07 eV per atom and volumes by 1% on average. Its competing phases and elements may have used any of our builds. Put on one zero, their energies agreed within 0.13 meV per atom in nine of ten, but about one magnetic run in fifty ended in another state."}, "notes": ["A learned potential took the relaxation's first steps, and DFT finished it. No distortion of lower symmetry was looked for, except any that an order of spins or orbitals brings, so the crystal may be unstable against one.", "The hull is built from a list of measured and predicted phases of these elements, in the same method. Most of those were relaxed by a learned potential and then loosely by DFT, which in a few left the potential's cell as it was.", "A label such as Li1 counts that element's sites, in the structure's order.", "Our list of phases has no other structure of this formula, so none was compared.", "The gap in r²SCAN is typically 20 to 30% too narrow, by our tests."], "values": {"formation_energy_eV_per_atom": -2.529, "energy_above_hull_meV_per_atom": 0, "cohesive_energy_eV_per_atom": 5.98, "band_gap_eV": 6.86, "gap_is_direct": false, "least_direct_gap_eV": 6.91, "density_g_per_cm3": 2.89, "volume_Å3_per_atom": 8.8, "magnetic_order": "none", "dimensions_of_bonding": 3, "is_polar": false, "nearest_neighbours_Å": {"B–O": 1.37, "Li–O": 1.96, "Li–Br": 2.5}, "neighbours": {"Li1": "6 O (3 at 1.96 and 3 at 2.66 Å) and 1 Br at 2.50 Å [1 more O at 2.76 Å]", "Li2": "4 O (2 at 2.06 and 2 at 2.15 Å) and 1 Br at 2.58 Å", "B1": "4 O (3 at 1.43 and 1 at 1.71 Å)", "B2": "3 O at 1.37 Å", "B3": "4 O (2 at 1.47 and 2 at 1.48 Å)", "O1": "4 B at 1.71 Å", "O2": "2 B at 1.37 and 1.47 Å (123° apart) and 2 Li at 2.15 and 2.66 Å", "O3": "2 B at 1.43 and 1.48 Å (118° apart) and 2 Li at 1.96 and 2.06 Å", "Br1": "4 Li at 2.50 Å", "Br2": "6 Li at 2.58 Å"}, "shortest_distances_of_other_pairs_Å": {"Li–B": 2.68, "Li–Li": 2.89}, "lowest_mixture_of_other_formulas": [{"formula": "Li4B7O12Br", "space_group": "R3c", "share_of_atoms": 0.706, "formation_energy_eV_per_atom": -2.536, "structure_is_by_analogy": true}, {"formula": "LiBO2", "space_group": "I-42d", "share_of_atoms": 0.275, "formation_energy_eV_per_atom": -2.562, "structure_is_from": "the Materials Project"}, {"formula": "LiBr", "space_group": "P6_3mc", "share_of_atoms": 0.02, "formation_energy_eV_per_atom": -1.743, "structure_is_from": "the Materials Project"}], "energy_above_that_mixture_meV_per_atom": -1}, "structure": {"cell": {"a": 12.153}, "sites": [["Li", "16e", 0.119, 0.119, 0.119], ["Li", "24f", 0.2876, 0, 0], ["B", "16e", 0.3311, 0.3311, 0.3311], ["B", "16e", 0.8504, 0.8504, 0.8504], ["B", "24g", 0.5008, 0.25, 0.25], ["O", "4c", 0.25, 0.25, 0.25], ["O", "48h", 0.0678, 0.1516, 0.7723], ["O", "48h", 0.0703, 0.2313, 0.347], ["Br", "4a", 0, 0, 0], ["Br", "4b", 0.5, 0.5, 0.5]], "relaxed_in": "r²SCAN", "before_relaxation": {"source": "a guess, made by putting other elements into another crystal's structure, and relaxing or resizing it with learned potentials", "space_group": "F23", "cell": {"a": 12.158}, "sites": [["Li", "16e", 0.119, 0.119, 0.119], ["Li", "24f", 0.2863, 0, 0], ["B", "16e", 0.3311, 0.3311, 0.3311], ["B", "16e", 0.85, 0.85, 0.85], ["B", "24g", 0.5008, 0.25, 0.25], ["O", "4c", 0.25, 0.25, 0.25], ["O", "48h", 0.0678, 0.1516, 0.7723], ["O", "48h", 0.0704, 0.2313, 0.347], ["Br", "4a", 0, 0, 0], ["Br", "4b", 0.5, 0.5, 0.5]]}}, "notes_on_the_results": {"notes": ["Through its 6 O and 1 Br, Li1 shares edges with 3 Li and 3 B, and corners with 3 Li and 6 B. Through its 4 O and 1 Br, Li2 shares edges with 2 Li, and corners with 5 Li (Li–Br–Li 90 to 180°) and 8 B. Through its 4 O, B1 shares corners with 6 Li and 6 B (B–O–B 109 to 118°). Through its 3 O, B2 shares corners with 6 Li and 3 B (B–O–B 123°). Through its 4 O, B3 shares edges with 2 Li, and corners with 4 Li and 4 B (B–O–B 118 to 123°).", "The formation energy is relative to bcc Li, α-rhombohedral B, O₂ molecules and solid Br₂.", "The LiBr in the mixture lies 7 meV per atom below its usual form, which is in space group Fm-3m (COD 9008664).", "The relaxed crystal is itself among the listed phases, one built by analogy with a form of Li₁₀B₁₄O₂₅Cl₂.", "No moments survive from a start with parallel spins.", "The band gap is indirect, from X to Γ. The least direct gap lies at Γ."]}, "run_times": {"relaxation_and_ground_state": ["The learned potential PET-MAD, first guess at the structure, which DFT may not use (51 atoms): 21 s on 4 vCPUs (AMD EPYC).", "r²SCAN single point (51 atoms, 3×3×3 k-mesh, spin-polarised): 38 s on 4 vCPUs (Intel Xeon).", "r²SCAN single point (51 atoms, 5×5×5 k-mesh): 13 s on 16 vCPUs (Intel Xeon).", "r²SCAN relaxation (51 atoms, 3×3×3 k-mesh, 4 steps): 14 s on 16 vCPUs (Intel Xeon).", "r²SCAN single point with band energies, 2 runs (51 atoms, 3×3×3 k-mesh): 16 s (bands at 13 k-points) and 17 s (bands at 20 k-points) on 16 vCPUs (Intel Xeon).", "Together these used 20 vCPU-minutes."]}}